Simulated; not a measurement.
{"formula": "CsHSO4", "space_group": "P2_1/c", "property": "band gap", "method": {"name": "HSE06, without phonons or spin–orbit coupling, but for the values that name the coupling", "program": "dft"}, "structure": {"cell": {"a": 7.783, "b": 8.172, "c": 7.732, "beta": 110.61}, "sites": [["Cs", "4e", 0.2147, 0.1292, 0.2088], ["H", "4e", 0.3701, 0.7049, 0.9529], ["S", "4e", 0.2479, 0.6316, 0.2216], ["O", "4e", 0.1025, 0.7507, 0.142], ["O", "4e", 0.1951, 0.0014, 0.8167], ["O", "4e", 0.3323, 0.5729, 0.0901], ["O", "4e", 0.4134, 0.727, 0.368]], "relaxed_in": "r²SCAN", "starting_structure": "a measured one from the Crystallography Open Database"}, "values": {"band_gap_eV": 7.38, "gap_type": "direct", "valence_top_at": "Γ", "conduction_bottom_at": "Γ", "least_direct_gap_eV": 7.38, "band_gap_with_spin_orbit_eV": 7.38}, "ground_state": {"method": "r²SCAN", "program": "dft", "energy_above_hull_meV_per_atom": 0, "band_gap_eV": 6.28, "magnetic_order": "none"}, "notes_on_the_results": {"notes": ["Spin–orbit coupling doesn't change the gap in r²SCAN on this structure, and so is taken not to change HSE06's."], "on_the_method": {"known_error": "In our tests on 19 crystals other than halides to which it gave over 6 eV, HSE06 missed the measured gap, mostly an edge of absorption, by 0.65 eV on average, and was usually too narrow."}}, "run_times": {"this_property": ["HSE06 single point with band energies (28 atoms, 20 k-points, bands at 6 k-points): 30 s on 16 vCPUs (AMD EPYC).", "r²SCAN+SOC single point with band energies (28 atoms, 3×3×3 k-mesh, with a search for the band edges over many further k-points): 20 s on 16 vCPUs (AMD EPYC).", "Together these used 13 vCPU-minutes.", "Of these, the runs added for a study of the band edges with spin–orbit coupling (methods run: r²SCAN+SOC) used 5.3 vCPU-minutes.", "A calculation may also rest on runs that weren't added for it."]}}